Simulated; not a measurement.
{"formula": "PuSF", "space_group": "P4/nmm", "property": "magnetic ordering temperature, exchange couplings and magnons", "method": {"name": "r²SCAN linear response, with a classical Monte Carlo", "program": "The DFT code and UppASD 6.0.2", "known_error": "Our tests had too few crystals with such spins to give its error, but a weak ferromagnet's temperature can be over ten times too high."}, "notes": ["These values belong to the calculated collinear order, which may well not be the real one, and another order would have others.", "The spins are turned slightly, with all the electrons free to relax, and the energy is mapped on E = −Σ J e·e over pairs of unit vectors, so a positive J favours parallel spins.", "The response is on a k-mesh of 1,183 points, with 72 empty bands and a smearing of 0.1 eV.", "The Curie–Weiss temperature is much rougher than an ordering temperature, and can have the wrong sign where couplings compete.", "The remaining notes are on the crystal's structure and ground state.", "A partly filled 5f shell has several states in r²SCAN, and a calculation can end in one that is up to 0.1 eV per atom above the lowest, with another gap and another ranking of the magnetic orders.", "r²SCAN puts the filled 5f levels of plutonium too high and the empty ones too low, which can close a gap, and then makes its magnetic order unreliable.", "Without a U, r²SCAN can turn an insulating oxide or halide with moments into a metal.", "r²SCAN can give a metal moments that are too large, or that the real one lacks, and can choose the wrong order."], "caution": "Some of these results are doubtful; see the notes after them.", "values": {"curie_temperature_K": null}, "structure": {"origin_choice": 2, "cell": {"a": 3.913, "c": 6.913}, "sites": [["Pu", "2c", 0.25, 0.25, 0.2336], ["S", "2c", 0.25, 0.25, 0.6466], ["F", "2a", 0.75, 0.25, 0]], "relaxed_in": "r²SCAN", "starting_structure": "a calculated one from the Alexandria database"}, "ground_state": {"method": "r²SCAN", "program": "dft", "energy_above_hull_meV_per_atom": 0, "magnetic_order": "ferromagnetic", "kind_of_order_is_decided_in_this_method": false}, "notes_on_the_results": {"notes": ["Because of the f moments of Pu, none of the figures below is given as a value.", "An oxide or a halide without a gap is often a false metal, whose couplings can be far from the real crystal's.", "In this calculation it is a metal. Its spins are Pu 5.02 μB, with what they induce around them. Spin–orbit coupling is left out, and the functional describes the f moments of Pu badly, so what follows may be far from the truth.", "The chief couplings in meV, each with the first atom's number of such neighbours: Pu–Pu +7.34 (4 at 3.91 Å), +0.23 (4 at 4.25 Å), +2.13 (4 at 4.61 Å), +2.25 (4 at 5.53 Å), +0.18 (8 at 7.20 Å), +0.42 (4 at 7.83 Å).", "All of one atom's couplings add up to: Pu +53.0 meV. The model fades them out between 7 and 14 Å, and each sum is of the faded ones, though the chief couplings are given whole.", "In the model this order is stable against every small turn, so no spiral, canting or other order lies lower.", "In a classical Monte Carlo (UppASD) it orders at 154 K, against 205 K in mean field. The Curie–Weiss temperature is +205 K.", "Magnons, by UppASD's linear spin-wave theory without anisotropy: their band is 29 meV wide, and the stiffness D of ħω = Dq² is 50 meV Å², the geometric mean of three principal values that run from 10 to 110. That is an exchange stiffness A of 1.9 pJ/m. The higher magnons would be broadened by the electrons' spin flips.", "The remaining notes are on the crystal's structure and ground state.", "The ground state's moments on plutonium are the spins alone, without the orbital moments that spin–orbit coupling brings. The real moments on plutonium, and their order, may be quite different, or they may vanish.", "The magnetic order is undecided, since the lowest states are too close to rank with confidence.", "Spin–orbit coupling takes the ground state's density of states at the Fermi level from 0.18 to 0.55 per eV per atom. So large a change may come from a sharp peak, and is then unreliable."]}, "run_times": {"this_property": ["r²SCAN single point (6 atoms, 128 k-points, spin-polarised, light settings): 26 s on 4 vCPUs (Intel Xeon).", "r²SCAN single point with exchange couplings (6 atoms, 1,183 k-points, spin-polarised): 8.3 min on 16 vCPUs (Intel Xeon).", "UppASD, classical Heisenberg Monte Carlo temperature scan with the model's ground state and spin waves (2 spins and 192 couplings per cell, supercells of some thousands of spins): 25 s on 16 vCPUs (Intel Xeon).", "Together these used 2.4 vCPU-hours."]}}